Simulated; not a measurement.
{"series": "Ions by the loss of Me-amd from Si(Me-amd)X3, in the gas", "what_changes": "the ligand X", "about": "These values are gathered from the members' own records, and the series may have further members that aren't given here. A pair of members is compared in the methods that have both. The methods disagree on it if two put it in opposite orders, each by more than any stated margin, and it's otherwise too close to tell if one is within that margin. Signs are counted likewise. A percentage is null where the mean size is within the margin. Agreement between methods doesn't show that they're right.", "quantities": [{"quantity": "the threshold at 0 K of dissociative attachment, with the electron on what is lost, in eV", "methods_and_checks": ["A threshold is the least energy that an electron has to bring for the parts at rest, with no barrier or resonance calculated, and a negative one means that the step gives out energy. Single points in PySCF, in a triple-zeta basis with diffuse functions (quadruple zeta for CCSD(T)), on ωB97X-D3(BJ) structures, with a shared spin–orbit shift and, unless the value is vertical, zero-point energy. A member may never have been made. Each ion has the lowest form that any start reached. Other isomers weren't searched for, and may lie lower. Thresholds of attachment aren't checked against measurements."], "members": [{"member": "e⁻ + SiH3(Me-amd) → SiH3 + Me-amd⁻ (X = H)", "ωB97M-V": 2.27, "PBE0-D3(BJ)": 2.15, "r²SCAN-D4": 1.98, "B2GP-PLYP-D3(BJ)": 2.22, "CCSD(T)": 2.18}, {"member": "e⁻ + SiMe3(Me-amd) → SiMe3 + Me-amd⁻ (X = Me)", "ωB97M-V": 2.51, "PBE0-D3(BJ)": 2.31, "r²SCAN-D4": 2.17, "B2GP-PLYP-D3(BJ)": 2.41}, {"member": "e⁻ + SiF3(Me-amd) → SiF3 + Me-amd⁻ (X = F)", "ωB97M-V": 3.11, "PBE0-D3(BJ)": 3.0, "r²SCAN-D4": 2.84, "B2GP-PLYP-D3(BJ)": 3.0}, {"member": "e⁻ + SiCl3(Me-amd) → SiCl3 + Me-amd⁻ (X = Cl)", "ωB97M-V": 2.73, "PBE0-D3(BJ)": 2.62, "r²SCAN-D4": 2.41, "B2GP-PLYP-D3(BJ)": 2.68}, {"member": "e⁻ + Si(OMe)3(Me-amd) → Si(OMe)3 + Me-amd⁻ (X = OMe, methoxo)", "ωB97M-V": 2.83, "PBE0-D3(BJ)": 2.62, "r²SCAN-D4": 2.47, "B2GP-PLYP-D3(BJ)": 2.72}], "agreement": {"margin": 0.05, "all methods": {"on_each_member's_sign": {"agree": 5, "disagree": 0}, "on_each_pair's_order": {"agree": 9, "disagree": 0, "too_close_to_tell": 1}}, "PBE0-D3(BJ) against ωB97M-V": {"on_each_member's_sign": {"agree": 5, "disagree": 0}, "on_each_pair's_order": {"agree": 9, "disagree": 0, "too_close_to_tell": 1}, "mean_difference": -0.15, "mean_absolute_difference_as_percent_of_the_mean_size": 5.6, "mean_absolute_difference_in_changes_between_members_as_percent_of_their_mean_size": 14.5}, "r²SCAN-D4 against ωB97M-V": {"on_each_member's_sign": {"agree": 5, "disagree": 0}, "on_each_pair's_order": {"agree": 10, "disagree": 0}, "mean_difference": -0.316, "mean_absolute_difference_as_percent_of_the_mean_size": 11.7, "mean_absolute_difference_in_changes_between_members_as_percent_of_their_mean_size": 11.5}, "B2GP-PLYP-D3(BJ) against ωB97M-V": {"on_each_member's_sign": {"agree": 5, "disagree": 0}, "on_each_pair's_order": {"agree": 9, "disagree": 0, "too_close_to_tell": 1}, "mean_difference": -0.084, "mean_absolute_difference_as_percent_of_the_mean_size": 3.1, "mean_absolute_difference_in_changes_between_members_as_percent_of_their_mean_size": 9.0}}}, {"quantity": "the threshold at 0 K of dissociative ionisation, in eV", "methods_and_checks": ["A threshold is the least energy that an electron has to bring for the parts at rest, with no barrier or resonance calculated, and a negative one means that the step gives out energy. Single points in PySCF, in a triple-zeta basis with diffuse functions (quadruple zeta for CCSD(T)), on ωB97X-D3(BJ) structures, with a shared spin–orbit shift and, unless the value is vertical, zero-point energy. A member may never have been made. Each ion has the lowest form that any start reached. Other isomers weren't searched for, and may lie lower. The check that follows covers only the members that are marked as within it. On 16 measured thresholds of dissociative ionisation (of halomethanes, three hydrides and three carbonyls), ωB97M-V is off by a mean of 0.25 eV (2.1%), which passes the limit of 3% that was set beforehand, as do its trends."], "members": [{"member": "e⁻ + SiH3(Me-amd) → SiH3⁺ + Me-amd + 2 e⁻ (X = H)", "ωB97M-V": 11.92, "PBE0-D3(BJ)": 11.94, "r²SCAN-D4": 11.89, "B2GP-PLYP-D3(BJ)": 12.01, "CCSD(T)": 12.03}, {"member": "e⁻ + SiMe3(Me-amd) → SiMe3⁺ + Me-amd + 2 e⁻ (X = Me)", "ωB97M-V": 10.24, "PBE0-D3(BJ)": 10.12, "r²SCAN-D4": 10.03, "B2GP-PLYP-D3(BJ)": 10.35}, {"member": "e⁻ + SiF3(Me-amd) → SiF3⁺ + Me-amd + 2 e⁻ (X = F)", "ωB97M-V": 13.8, "PBE0-D3(BJ)": 13.81, "r²SCAN-D4": 13.65, "B2GP-PLYP-D3(BJ)": 13.88}, {"member": "e⁻ + SiCl3(Me-amd) → SiCl3⁺ + Me-amd + 2 e⁻ (X = Cl)", "ωB97M-V": 12.16, "PBE0-D3(BJ)": 12.15, "r²SCAN-D4": 11.96, "B2GP-PLYP-D3(BJ)": 12.28}, {"member": "e⁻ + Si(OMe)3(Me-amd) → Si(OMe)3⁺ + Me-amd + 2 e⁻ (X = OMe, methoxo)", "ωB97M-V": 10.46, "PBE0-D3(BJ)": 10.36, "r²SCAN-D4": 10.25, "B2GP-PLYP-D3(BJ)": 10.47}], "agreement": {"margin": 0.05, "all methods": {"on_each_member's_sign": {"agree": 5, "disagree": 0}, "on_each_pair's_order": {"agree": 10, "disagree": 0}}, "PBE0-D3(BJ) against ωB97M-V": {"on_each_member's_sign": {"agree": 5, "disagree": 0}, "on_each_pair's_order": {"agree": 10, "disagree": 0}, "mean_difference": -0.04, "mean_absolute_difference_as_percent_of_the_mean_size": 0.4, "mean_absolute_difference_in_changes_between_members_as_percent_of_their_mean_size": 4.4}, "r²SCAN-D4 against ωB97M-V": {"on_each_member's_sign": {"agree": 5, "disagree": 0}, "on_each_pair's_order": {"agree": 10, "disagree": 0}, "mean_difference": -0.16, "mean_absolute_difference_as_percent_of_the_mean_size": 1.4, "mean_absolute_difference_in_changes_between_members_as_percent_of_their_mean_size": 4.8}, "B2GP-PLYP-D3(BJ) against ωB97M-V": {"on_each_member's_sign": {"agree": 5, "disagree": 0}, "on_each_pair's_order": {"agree": 10, "disagree": 0}, "mean_difference": 0.082, "mean_absolute_difference_as_percent_of_the_mean_size": 0.7, "mean_absolute_difference_in_changes_between_members_as_percent_of_their_mean_size": 2.8}}}, {"quantity": "the threshold at 0 K of dissociative attachment, with the electron on what remains, in eV", "methods_and_checks": ["A threshold is the least energy that an electron has to bring for the parts at rest, with no barrier or resonance calculated, and a negative one means that the step gives out energy. Single points in PySCF, in a triple-zeta basis with diffuse functions (quadruple zeta for CCSD(T)), on ωB97X-D3(BJ) structures, with a shared spin–orbit shift and, unless the value is vertical, zero-point energy. A member may never have been made. Each ion has the lowest form that any start reached. Other isomers weren't searched for, and may lie lower. Thresholds of attachment aren't checked against measurements."], "members": [{"member": "e⁻ + SiH3(Me-amd) → SiH3⁻ + Me-amd (X = H)", "ωB97M-V": 2.5, "PBE0-D3(BJ)": 2.4, "r²SCAN-D4": 2.28, "B2GP-PLYP-D3(BJ)": 2.75, "CCSD(T)": 2.56}, {"member": "e⁻ + SiMe3(Me-amd) → SiMe3⁻ + Me-amd (X = Me)", "ωB97M-V": 3.27, "PBE0-D3(BJ)": 3.17, "r²SCAN-D4": 3.05, "B2GP-PLYP-D3(BJ)": 3.42}, {"member": "e⁻ + SiF3(Me-amd) → SiF3⁻ + Me-amd (X = F)", "ωB97M-V": 2.25, "PBE0-D3(BJ)": 2.28, "r²SCAN-D4": 2.25, "B2GP-PLYP-D3(BJ)": 2.47}, {"member": "e⁻ + SiCl3(Me-amd) → SiCl3⁻ + Me-amd (X = Cl)", "ωB97M-V": 1.38, "PBE0-D3(BJ)": 1.4, "r²SCAN-D4": 1.29, "B2GP-PLYP-D3(BJ)": 1.6}, {"member": "e⁻ + Si(OMe)3(Me-amd) → Si(OMe)3⁻ + Me-amd (X = OMe, methoxo)", "ωB97M-V": 2.98, "PBE0-D3(BJ)": 2.89, "r²SCAN-D4": 2.81, "B2GP-PLYP-D3(BJ)": 3.2}], "agreement": {"margin": 0.05, "all methods": {"on_each_member's_sign": {"agree": 5, "disagree": 0}, "on_each_pair's_order": {"agree": 9, "disagree": 0, "too_close_to_tell": 1}}, "PBE0-D3(BJ) against ωB97M-V": {"on_each_member's_sign": {"agree": 5, "disagree": 0}, "on_each_pair's_order": {"agree": 10, "disagree": 0}, "mean_difference": -0.048, "mean_absolute_difference_as_percent_of_the_mean_size": 2.7, "mean_absolute_difference_in_changes_between_members_as_percent_of_their_mean_size": 8.4}, "r²SCAN-D4 against ωB97M-V": {"on_each_member's_sign": {"agree": 5, "disagree": 0}, "on_each_pair's_order": {"agree": 9, "disagree": 0, "too_close_to_tell": 1}, "mean_difference": -0.14, "mean_absolute_difference_as_percent_of_the_mean_size": 5.7, "mean_absolute_difference_in_changes_between_members_as_percent_of_their_mean_size": 12.6}, "B2GP-PLYP-D3(BJ) against ωB97M-V": {"on_each_member's_sign": {"agree": 5, "disagree": 0}, "on_each_pair's_order": {"agree": 10, "disagree": 0}, "mean_difference": 0.212, "mean_absolute_difference_as_percent_of_the_mean_size": 8.6, "mean_absolute_difference_in_changes_between_members_as_percent_of_their_mean_size": 4.4}}}]}